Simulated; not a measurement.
{"formula": "BaMg0.5Ag1.5Ge2", "space_group": "I4/mmm", "property": "random alloy", "of": {"alloy": "Ba(Mg1-xAgx)2Ge2", "x": 0.75}, "method": {"name": "r²SCAN on a special quasirandom cell of 60 atoms, at 0 K and without the entropy of mixing", "program": "The DFT code, and icet 4.0 for the arrangement", "known_error": "We have no test on such alloys, and in our tests on eight alloys of two metals, the mixing energy missed the measured or fitted one by 17 meV per atom on average, and by 48 in Cu–Au."}, "notes": ["The distances are means over each shared site's 4 nearest atoms.", "The formation energy is relative to bcc Ba, fcc Ag, hcp Mg and diamond Ge."], "caution": "Some of these results are doubtful; see the notes after them.", "structure": {"cell": {"a": 4.602, "c": 11.022}, "sites": [["Ba", "2a", 0, 0, 0], [{"Mg": 0.25, "Ag": 0.75}, "4d", 0, 0.5, 0.25], ["Ge", "4e", 0, 0, 0.3853]], "relaxed_in": "r²SCAN", "starting_structure": "one between the relaxed BaMg2Ge2 and BaAg2Ge2, both begun in the structure of BaMg2Ge2, which is a measured one from the Crystallography Open Database"}, "values": {"mixing_energy_meV_per_atom": -3.1, "interaction_parameter_eV_per_shared_site": -0.041, "formation_energy_eV_per_atom": -0.413, "net_spin_moment_μB_per_atom": 0.0, "density_g_per_cm3": 6.49, "volume_Å3_per_atom": 23.35, "volume_above_vegards_law_percent": -0.3, "mean_nearest_neighbour_distances_Å": {"Mg–Ge": 2.76, "Ag–Ge": 2.74}}, "ground_state": {"method": "r²SCAN", "program": "dft", "energy_above_hull_meV_per_atom": 17}, "notes_on_the_results": {"notes": ["Among measured and predicted phases the hull is of BaGe2 (Pnma), Mg3Ag13 (P4mm) and BaMgAgGe2 (I-4m2), and lies 20 meV per atom below the end members in this structure, from which the mixing energy is taken.", "The mixing energy takes the end members on their usual meshes, and would be −4.4 meV per atom with them on the cell's own k-points. In our tests on small cells of metals, the k-points left errors of up to 4 meV per atom in the mixing energy.", "Neither end member was found to have moments, and the cell was started with parallel spins on Ag. Another cell, which was started without spin, gave a mixing energy of −3.1 meV per atom, at x = 0.75. No other start was tried, so a lower state may exist.", "The cell ended with next to no moment.", "The structure is the supercell's average, in BaMg2Ge2's symmetry, and the atoms lie up to 0.10 Å from its sites. A learned potential took the relaxation's first steps, and DFT finished it."]}, "run_times": {"this_property": ["r²SCAN single point, 4 runs (5 atoms): from 6 s (243 k-points, light settings) to 11 s (864 k-points) on 4 vCPUs (AMD EPYC), summing to 34 s.", "r²SCAN relaxation (5 atoms, 400 k-points, 5 steps): 13 s on 4 vCPUs (AMD EPYC).", "r²SCAN single point with band energies, 3 runs (5 atoms, 400 k-points): from 8 s (bands at 22 k-points) to 16 s (bands at 153 k-points) on 4 vCPUs (AMD EPYC), summing to 33 s.", "r²SCAN single point with band energies (5 atoms, 400 k-points, bands at 547 k-points): 12 s on 16 vCPUs (AMD EPYC).", "The learned potential PET-MAD, first guess at the structure, which DFT may not use (5 atoms): 9 s on 4 vCPUs (AMD EPYC).", "r²SCAN single point, 5 runs (5 atoms): from 7 s (288 k-points, light settings) to 13 s (864 k-points) on 4 vCPUs (AMD EPYC), summing to 47 s.", "r²SCAN single point, 4 runs: from 21 s (5 atoms, 1,080 k-points) to 4.6 min (60 atoms, 90 k-points) on 16 vCPUs (AMD EPYC), summing to 9.5 min.", "r²SCAN relaxation (5 atoms, 400 k-points, 5 steps): 13 s on 4 vCPUs (AMD EPYC).", "r²SCAN relaxation, 4 runs (4 steps): from 10 s (5 atoms, 864 k-points) to 7.2 min (60 atoms, 32 k-points, spin-polarised) on 16 vCPUs (AMD EPYC), summing to 17 min.", "r²SCAN single point with band energies (5 atoms, 400 k-points, bands at 172 k-points): 19 s on 4 vCPUs (AMD EPYC).", "The learned potential PET-OMat, relaxations of the shaken end members, with the choice of their supercell (60 atoms): 29 s on 4 vCPUs (AMD EPYC).", "icet and the learned potential PET-OMat, search for a special quasirandom structure, and its relaxation to start DFT from (60 atoms): 34 s on 4 vCPUs (AMD EPYC).", "Together these used 7.4 vCPU-hours.", "Its runs, timed or not, include those on its pure end members."]}}